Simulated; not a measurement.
{"formula": "Ru2AlSi", "space_group": "P4/mmm", "property": "plasma frequency and Fermi velocity", "method": {"name": "r²SCAN", "program": "The DFT code and BoltzTraP2 26.3.1", "known_error": "In our tests on 28 metals, its plasma frequencies missed the measured ones by 13% in the median and were mostly too high, most of all in the magnets Fe and FeSn, at 1.7 and 2.6 times the measured."}, "notes": ["BoltzTraP2 interpolated the bands from 357 irreducible k-points. The sums over the Fermi surface are at 300 K, without spin–orbit coupling. The plasma frequency is Drude's, unscreened. All electrons are taken to have one mean free path λ, which isn't calculated. Correlations that make electrons heavier are left out."], "structure": {"cell": {"a": 4.15, "c": 2.938}, "sites": [["Ru", "2e", 0, 0.5, 0.5], ["Al", "1a", 0, 0, 0], ["Si", "1c", 0.5, 0.5, 0]], "relaxed_in": "r²SCAN", "starting_structure": "a calculated one from the Open Quantum Materials Database"}, "values": {"plasma_frequency_eV": 6.57, "rms_fermi_velocity_1e5_m_per_s": 7.11, "resistivity_times_mean_free_path_1e-16_ohm_m2": 9.47, "lowest_plasma_frequency_eV": 6.53, "highest_plasma_frequency_eV": 6.59, "resistivity_times_mean_free_path_along_best_axis_1e-16_ohm_m2": 9.27, "resistivity_times_mean_free_path_along_worst_axis_1e-16_ohm_m2": 9.57}, "ground_state": {"method": "r²SCAN", "program": "dft", "energy_above_hull_meV_per_atom": 12, "magnetic_order": "none"}, "notes_on_the_results": {"notes": ["The plasma frequency is 6.59 eV in the ab plane and 6.53 along c, with a root mean square of 6.57. On their own k-mesh, these sums have 0.41 states per eV and atom at the Fermi level.", "The resistivity times λ is 9.57 × 10⁻¹⁶ Ω m² in the ab plane and 9.27 along c, with a harmonic mean of 9.47.", "The remaining notes are on the crystal's structure and ground state.", "The crystal lies 12 meV per atom above another structure of this formula, one from OQMD in space group P4/mmm too but with its atoms arranged differently."]}, "run_times": {"this_property": ["r²SCAN single point with band energies, 3 runs (4 atoms, 882 k-points): from 6 s (bands at 320 k-points) to 15 s (bands at 357 k-points) on 4 vCPUs, summing to 33 s.", "BoltzTraP2, band interpolation and Boltzmann transport, 2 runs (4 atoms, 4 bands): 14 s (150 irreducible k-points) and 16 s (357 irreducible k-points) on 4 vCPUs (AMD EPYC).", "Together these used 4.2 vCPU-minutes."]}}